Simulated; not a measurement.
{"formula": "LiCdP", "space_group": "F-43m", "property": "relaxed structure and ground state", "method": {"name": "revPBE+D3", "program": "dft", "in_general": "The crystal is relaxed with density functional theory in a plane-wave PAW code, using revPBE+D3, with spin. That is revPBE, a GGA functional, with the D3(BJ) correction for dispersion forces. DFT starts from a learned potential's guess (PET-MAD or PET-OMat) where that lies near the starting structure, and from the starting structure too where the guess goes far. A few collinear magnetic orders are tried wherever a moment survives, and the relaxation keeps the starting symmetry unless such an order lowers it. All this is at 0 K, for perfectly ordered crystals, without zero-point energy, spin–orbit coupling or a Hubbard U."}, "structure": {"cell": {"a": 5.969}, "sites": [["Li", "4a", 0, 0, 0], ["Cd", "4b", 0.5, 0.5, 0.5], ["P", "4c", 0.25, 0.25, 0.25]], "relaxed_in": "revPBE+D3", "starting_structure": "a calculated one from the Open Quantum Materials Database", "before_relaxation": {"space_group": "F-43m", "cell": {"a": 6.094}, "sites": [["Li", "4a", 0, 0, 0], ["Cd", "4b", 0.5, 0.5, 0.5], ["P", "4c", 0.25, 0.25, 0.25]]}}, "values": {"volume_Å3_per_atom": 17.72, "density_g_per_cm3": 4.69, "formation_energy_eV_per_atom": -0.481, "band_gap_eV": 0.97, "least_direct_gap_eV": 0.97, "magnetic_order": "none"}, "notes_on_the_results": {"notes": ["Relaxed LiCdP: space group F-43m, 3 atoms in the primitive cell, 17.72 Å³ per atom, 4.69 g/cm³", "Neighbours: Li has 4 P at 2.58 Å and 6 Cd at 2.98 Å [LiP₄ tetrahedron]. Cd has 4 P at 2.58 Å and 6 Li at 2.98 Å [CdP₄ tetrahedron]. P has 4 Cd at 2.58 Å and 4 Li at 2.58 Å [PCd₄Li₄ cube].", "Formation energy: −0.481 eV per atom, from bcc Li (space group Im-3m), hcp Cd (space group P6_3/mmc) and black P (space group Cmce; measured enthalpies usually start from red P or else from white P, which lies higher).", "Magnetism: no moments survive from a start with parallel spins.", "Band gap (revPBE+D3): 0.97 eV, direct, at Γ."]}, "run_times": {"this_calculation": ["The learned potential PET-MAD, first guess at the structure, which DFT may not use (3 atoms): 7 s on 4 vCPUs (AMD EPYC).", "revPBE+D3 single point, 3 runs (3 atoms): from 3 s (6×6×6 k-mesh, spin-polarised) to 4 s (9×9×9 k-mesh) on 4 vCPUs (AMD EPYC), summing to 10 s.", "revPBE+D3 relaxation (3 atoms, 7×7×7 k-mesh, 5 steps): 4 s on 4 vCPUs (AMD EPYC).", "revPBE+D3 single point with band energies, 3 runs (3 atoms, 432 k-points): from 3 s (bands at 11 k-points) to 4 s (bands at 9 k-points) on 4 vCPUs (AMD EPYC), summing to 11 s.", "s-dftd3, D3 dispersion energies at several volumes (3 atoms): 2 s on 4 vCPUs (AMD EPYC).", "Together these used 2.3 vCPU-minutes."]}}